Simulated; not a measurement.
{"property": "XPS core-level shifts at a defect", "host": "wurtzite BeO", "formula": "BeO", "space_group": "P6_3mc", "defect": "a vacancy of O", "symbol": "v_O(-2)", "charge": -2, "series": ["Core-level shifts of the host's atoms around native defects in wurtzite BeO"], "method": "Every value is calculated by DFT, and not measured, in the plane-wave PAW program VASP 6.6.1. The cell has 224 sites, on a lattice from r²SCAN in our DFT code, with one mean-value k-point, a cutoff of 410 eV and the PAW files Be_GW and O. The start is the lowest state of this charge in an earlier search of many sites, shapes and spins, in r²SCAN and HSE06. Its relaxation is in the meta-GGA r²SCAN, as a closed shell. That state's bonds, charges and core levels are used to choose at most three atoms, within 5.5 Å of the defect. On that structure, r²SCAN, the screened hybrid HSE06 and the GGA PBEsol give each one's binding energy as the difference of two total energies (ΔSCF), without and with a whole core hole. Its electron leaves the cell, the valence electrons relax, and the atoms and the other core electrons are held. The hole has no spin, and there is no spin–orbit coupling. Such an energy holds a constant of the PAW file, so only its shift is given, from a reference in the same supercell. Our own code aligns each cell with the perfect one by its far atoms' core levels, and takes out the potential of a charged defect's images, as Kumagai and Oba's point charges (Phys. Rev. B 89, 195205) in the crystal's calculated static permittivity. Bader charges are from critic2, with the smooth valence density summed in the whole density's basins, so they can differ from all-electron ones. The warm-ups start from neutral atoms' density, which in a charged cell draws a harmless warning from VASP's mixer (BRMIX).", "definitions": "A positive shift is to a higher binding energy. It's that between two peaks of one sample, with one Fermi level, in the limit of few defects. A defect that moves the Fermi level also moves all the peaks together, which isn't counted. A charged defect's own potential is counted, with no screening by free carriers or by a nearby defect of the other sign. The initial-state part is from the Kohn–Sham core level in the ground state, and the screening part is the rest, which is negative where the electrons screen the hole better than at the reference. The final state is the one that an SCF with a closed shell reached, and there are no satellites, widths or intensities. Few atoms lie beside a dilute defect, so a shift doesn't show that its peak could be seen. A small v is a vacancy.", "lab_check": "This method missed its lab check, whose mark was a mean miss of 25%. On 36 shifts of a host's atom with one or two known bonds changed, r²SCAN's mean miss was 0.63 eV, or 56% of the measured shifts' mean size (59% in HSE06 and 52% in PBEsol). Of the 34 that were measured at 0.3 eV or more, it gave 33 the right sign and 1 almost no shift, but it gave the smaller shift of Si–H in silicon the wrong sign. All are lines of O, C, Si, Ge or As, so no metal's line was checked, and none was measured at a lone defect in a bulk crystal. They are of the same bond at a surface, at an interface or in a film, where its strain, screening and charge differ. Our shift was too large in 13 of the 14 where our defect was charged (mostly O–H), and too small in 15 of the 22 where it was neutral. On 6 shifts between two forms of a guest, mostly in heavily doped or implanted samples, r²SCAN's mean miss was 2.55 eV (89%), with every sign right. Most of that miss is from two shifts in SiO₂ between forms of opposite charge, which it made about 2.5 times too large.", "known_error": "In our tests in r²SCAN, a cell about twice as large moved 35 shifts at 16 charged defects by a mean 0.02 eV (1.5% of their mean size) and at most 0.08, and 12 shifts at 6 neutral ones by a mean 0.04 eV (6%) and at most 0.15, at a deep defect in silicon. A cutoff of 600 eV with harder PAW files for the light elements moved 20 shifts by a mean 0.01 eV (0.7%). Like atoms' core levels in the perfect cells differ by up to 0.04 eV, and mostly by under 0.01, so a shift of under 0.1 eV means little. Searching 61 defects again, with three times the random moves, found a lower state at 7 of their 183 stable charges (4%).", "notes": ["In r²SCAN 1.35 electrons lie in Bader basins with no nucleus, in the vacancy or in bonds, and no atom's charge counts them.", "For Be 1s, r²SCAN's initial-state shifts are rough, and so are its screening parts. The whole shifts aren't affected."], "lines": [{"line": "Be 1s", "atom": "Be2", "which": "the Be whose bonds the defect changes most, or one of several such, which is on or near a site of its own, 1.2 Å from the nearest part of the defect", "neighbours_in_r²SCAN": "3 O at 1.72 to 2.24 Å and 3 Be at 2.03 to 2.23 Å", "Bader_charge_in_r²SCAN_e": 1.59, "against": "the line of Be in the perfect crystal", "shift_eV": {"r²SCAN": -2.98, "HSE06": -2.85, "PBEsol": -2.75}, "agreement_between_methods": "The three methods agree on the sign. They span 0.23 eV, or 8% of their mean size.", "alignment_and_images_included_in_r²SCAN_eV": -0.98, "reference_sites_in_r²SCAN": [{"neighbours": "4 O at 1.64 to 1.65 Å", "Bader_charge_e": 1.72}]}, {"line": "O 1s", "atom": "O17", "which": "the O whose bonds the defect changes most, or one of several such, which is on or near a site of its own, 2.9 Å from the nearest part of the defect", "neighbours_in_r²SCAN": "3 Be at 1.54 to 1.60 Å", "Bader_charge_in_r²SCAN_e": -1.72, "against": "the line of O in the perfect crystal", "shift_eV": {"r²SCAN": -2.75, "HSE06": -2.78, "PBEsol": -2.67}, "agreement_between_methods": "The three methods agree on the sign. They span 0.11 eV, or 4% of their mean size.", "parts_in_r²SCAN_eV": {"initial_state": -2.45, "screening": -0.3}, "alignment_and_images_included_in_r²SCAN_eV": -0.95, "reference_sites_in_r²SCAN": [{"neighbours": "4 Be at 1.64 to 1.65 Å", "Bader_charge_e": -1.72}]}, {"line": "Be 1s", "atom": "Be5", "which": "of the Be at and around the defect, the one with the largest initial-state shift, which is on or near a site of its own, 2.1 Å from the nearest part of the defect", "neighbours_in_r²SCAN": "3 O at 1.60 to 1.71 Å and 3 Be at 2.11 to 2.23 Å", "Bader_charge_in_r²SCAN_e": 1.66, "against": "the line of Be in the perfect crystal", "shift_eV": {"r²SCAN": -3.29, "HSE06": -3.24, "PBEsol": -3.07}, "agreement_between_methods": "The three methods agree on the sign. They span 0.22 eV, or 7% of their mean size.", "alignment_and_images_included_in_r²SCAN_eV": -0.97, "reference_sites_in_r²SCAN": [{"neighbours": "4 O at 1.64 to 1.65 Å", "Bader_charge_e": 1.72}]}], "structure_in_r²SCAN": {"shape": "A 4-fold site of O is empty. Of the host's other atoms, these have drawn together: Be–Be from 2.68 to 2.21 Å, Be–Be from 2.68 to 2.21 Å, Be–Be from 2.69 to 2.03 Å, Be–Be from 2.68 to 2.23 Å and Be–Be from 2.68 to 2.11 Å, and 1 more pairs. Of the host's other atoms, these have drawn apart: Be–O from 1.65 to 2.23 Å, Be–O from 1.65 to 2.24 Å and Be–O from 1.65 to 2.49 Å.", "largest_force_eV_per_Å": 0.03, "triplet_above_the_closed_shell_at_this_structure_and_k_point_eV": 1.41, "nearest_and_most_shifted_atoms": {"columns": "atom, x, y and z (Å from the defect's middle), Bader charge (e), and initial-state shift (eV; Be 1s and O 1s) from its own site in the perfect crystal, or for one of the defect's own atoms from its reference", "rows": ["Be3 -0.001 -1.479 0.626 +1.66 -1.23", "Be4 -0.001 0.106 -1.728 +0.34 -2.23", "O6 2.618 -0.014 -0.051 -1.74 -1.02", "O7 -2.620 -0.016 -0.050 -1.74 -1.03", "O8 1.320 2.307 -0.022 -1.74 -1.22", "O9 -1.322 2.306 -0.022 -1.74 -1.23", "O10 1.321 -2.309 0.001 -1.73 -0.90", "O11 -1.322 -2.310 0.001 -1.73 -0.90", "O12 -0.001 -1.533 -2.228 -1.74 -1.06", "O13 -0.001 -1.647 2.259 -1.76 -1.53", "O14 1.398 0.806 -2.327 -1.75 -1.23", "O15 -1.401 0.805 -2.326 -1.75 -1.23", "O16 1.379 0.803 2.367 -1.72 -2.45", "O17 -1.381 0.803 2.367 -1.72 -2.45", "O18 0.000 -0.014 4.575 -1.70 -2.42"]}, "primitive_cell_Å": ["2.6907 0.0000 0.0000", "-1.3454 2.3303 0.0000", "0.0000 0.0000 4.3706"], "supercell_matrix": [[-3, -5, 1], [-5, -3, -1], [4, 1, -2]], "nearest_image_Å": 12.5}, "run_times": ["r²SCAN relaxation in VASP, with core levels and a triplet's single point (223 atoms): 443 s on 16 vCPUs (AMD EPYC).", "r²SCAN relaxation of the perfect cell in VASP, with core levels (224 atoms): 248 s on 16 vCPUs (AMD EPYC).", "r²SCAN single point in VASP, and its Bader charges in critic2, 2 runs (223 to 224 atoms): 271 to 473 s each on 16 vCPUs (AMD EPYC).", "r²SCAN single points without a core hole and with each, in VASP, from a semilocal warm-up, 3 runs (223 to 224 atoms): 400 to 945 s each on 16 vCPUs (AMD EPYC).", "HSE06 single point without a core hole, in VASP, from a semilocal warm-up, 2 runs (223 to 224 atoms): 876 to 1,084 s each on 16 vCPUs (AMD EPYC, Intel Xeon).", "HSE06 single point with a core hole, in VASP, from a semilocal warm-up, 5 runs (223 to 224 atoms): 675 to 993 s each on 16 vCPUs (AMD EPYC, Intel Xeon).", "PBEsol single points without a core hole and with each, in VASP, from a semilocal warm-up, 3 runs (223 to 224 atoms): 211 to 488 s each on 16 vCPUs (AMD EPYC).", "PBEsol single point without a core hole, in VASP, from a semilocal warm-up (224 atoms): 63 s on 16 vCPUs (AMD EPYC)."]}